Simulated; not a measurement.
{"formula": "SrCo2O4", "space_group": "P2_1/m", "property": "lattice thermal conductivity", "of": {"temperature_K": 300}, "method": {"name": "the phonons' Boltzmann equation with three-phonon, four-phonon and isotope scattering, and wave-like tunnelling between branches, on forces from r²SCAN+U", "program": "The DFT code, phono3py 4.13 and FourPhonon 1.3, with our own scripts for the force constants", "known_error": "In our test of r²SCAN near 300 K on 44 crystals that are bonded in three dimensions, it lay typically 13% above single crystals' measured values and 50% above polycrystals', and one in ten was off by a factor of 2."}, "notes": ["The conductivity is a mean over directions, for the perfect lattice as it is at 0 K, whether or not that survives to this temperature.", "The force constants were fitted to the forces in 100 randomly displaced supercells, with Born charges found by perturbation theory with r²SCAN+U.", "The strongest bonds set the cubic forces' share, which says little of a loosely held atom.", "The carriers' medians are weighted by the heat that each mode carries, and that of the free path needn't be the product of the other two. These medians follow whichever modes still carry the heat, so more scattering can raise them.", "The carriers' speed along a direction is only its part that way, and the figures that name no direction are of the mean.", "Branches are counted from the lowest at each wavevector.", "The phonons' mesh has 539 wavevectors, and a listed mode's share of the heat is that of all its equivalent wavevectors together. The modes nearest Γ also stand for the longer waves that the mesh misses, so their shares, and those of the lowest frequencies, depend on the mesh.", "Tunnelling between branches is in the conductivity, and is left out of the shares of the heat and of the medians.", "The grains' walls are taken to scatter every phonon. The values by axis within one grain include tunnelling.", "The crystal is taken as perfectly ordered, and any mixing of its elements on one kind of site, as in a solid solution, would usually lower the conductivity, and greatly if their masses differ widely.", "An element's sites are numbered in the order in which the structure lists them.", "Wavevectors q are in the reciprocal axes of the conventional cell.", "The remaining notes are on the crystal's structure and ground state.", "In a compound of low-spin Fe, Co or Ni without moments, the gap in r²SCAN+U can be too wide as well as too narrow."], "caution": "The crystal's structure or ground state is in some doubt; see the notes after the results.", "values": {"conductivity_W_per_m_K": 23, "conductivity_by_axis_W_per_m_K": {"a": 33, "b": 24, "c": 12}, "principal_conductivities_W_per_m_K": [11, 24, 33], "isotopically_pure_conductivity_W_per_m_K": 23, "conductivity_in_100_nm_grains_W_per_m_K": 13, "conductivity_by_axis_within_one_100_nm_grain_W_per_m_K": {"a": 21, "b": 14, "c": 5.7}, "frequency_below_which_heat_is_carried_in_100_nm_grains_cm-1": {"50%": 151, "90%": 349}, "percent_of_heat_by_the_lowest_three_branches_in_100_nm_grains": 45, "lattice_thermal_diffusivity_mm2_per_s": 8.4, "isochoric_heat_capacity_MJ_per_m3_K": 2.72, "heat_carriers": {"median_free_path_nm": 54, "median_speed_km_per_s": 3.7, "median_lifetime_ps": 14, "percent_of_heat_capacity_that_carries_half_the_heat": 1.7}, "heat_carriers_along_the_best_direction": {"median_speed_km_per_s": 3.2, "median_lifetime_ps": 8.9, "percent_of_heat_capacity_that_carries_half_the_heat": 2.3}, "heat_carriers_along_the_worst_direction": {"median_speed_km_per_s": 2.5, "median_lifetime_ps": 29, "percent_of_heat_capacity_that_carries_half_the_heat": 0.27}, "frequency_below_which_heat_is_carried_cm-1": {"50%": 95, "90%": 295}, "percent_of_heat_by_frequency_cm-1": {"0 to 50": 19, "50 to 100": 33, "100 to 150": 15, "150 to 200": 8, "200 to 250": 8, "250 to 300": 8, "300 to 350": 4, "350 to 400": 4, "over 400": 2}, "percent_of_heat_by_branch": {"1": 23, "2": 21, "3": 19, "4": 3, "5": 3, "6": 2, "7 to 42": 28}, "modes_that_carry_the_most_heat": [{"branch": 2, "at": "q = (0, 1/11, 0)", "equivalent_wavevectors": 2, "frequency_cm-1": 33, "speed_km_per_s": 4.1, "lifetime_ps": 170, "percent_of_heat": 2.4}, {"branch": 2, "at": "q = (1/7, 0, 0)", "equivalent_wavevectors": 2, "frequency_cm-1": 35, "speed_km_per_s": 4.0, "lifetime_ps": 160, "percent_of_heat": 2.3}, {"branch": 3, "at": "q = (1/7, 1/11, 0)", "equivalent_wavevectors": 4, "frequency_cm-1": 84, "speed_km_per_s": 6.7, "lifetime_ps": 34, "percent_of_heat": 2.2}, {"branch": 3, "at": "q = (0, 1/11, 1/7)", "equivalent_wavevectors": 4, "frequency_cm-1": 69, "speed_km_per_s": 6.6, "lifetime_ps": 34, "percent_of_heat": 2.0}, {"branch": 3, "at": "q = (1/7, 0, 0)", "equivalent_wavevectors": 2, "frequency_cm-1": 66, "speed_km_per_s": 7.2, "lifetime_ps": 41, "percent_of_heat": 1.9}, {"branch": 1, "at": "q = (0, 1/11, 0)", "equivalent_wavevectors": 2, "frequency_cm-1": 25, "speed_km_per_s": 3.4, "lifetime_ps": 200, "percent_of_heat": 1.9}, {"branch": 3, "at": "q = (0, 0, 1/7)", "equivalent_wavevectors": 2, "frequency_cm-1": 47, "speed_km_per_s": 6.9, "lifetime_ps": 60, "percent_of_heat": 1.9}, {"branch": 1, "at": "q = (0, 0, 1/7)", "equivalent_wavevectors": 2, "frequency_cm-1": 17, "speed_km_per_s": 2.5, "lifetime_ps": 390, "percent_of_heat": 1.7}], "heat_capacity_weighted_anharmonic_linewidth_percent_of_frequency": 0.65, "cubic_forces_at_classical_thermal_displacements_percent_of_harmonic": 13, "four_phonon_percent_of_heat_carrying_phonons_scattering": 3, "tunnelling_percent_of_conductivity": 1}, "structure": {"cell": {"a": 5.664, "b": 3.842, "c": 7.246, "beta": 101.3}, "sites": [["Sr", "2e", 0.2308, 0.25, 0.4257], ["Co", "2e", 0.3475, 0.25, 0.8832], ["Co", "2e", 0.8459, 0.25, 0.8917], ["O", "2e", 0.0442, 0.25, 0.7054], ["O", "2e", 0.1443, 0.25, 0.0677], ["O", "2e", 0.5578, 0.25, 0.7057], ["O", "2e", 0.64, 0.25, 0.0697]], "relaxed_in": "r²SCAN+U (U = 2.3 eV on Co)", "starting_structure": "a calculated one, made by putting other elements into a structure from the Materials Project or the Crystallography Open Database and relaxing it with the learned potential PET-OMat"}, "ground_state": {"method": "r²SCAN+U", "program": "dft", "energy_above_hull_meV_per_atom": 53, "magnetic_order": "none"}, "notes_on_the_results": {"notes": ["The direction of the lowest principal value lies along the normal to a and b.", "The conductivity would be 3% higher without four-phonon scattering, and 1% lower in the relaxation-time approximation.", "Our own correction for the longest sound waves, which phono3py's mesh samples poorly, gives 12% of the conductivity.", "By the fitted force constants, the lowest optical mode at Γ is 127 cm⁻¹, moving the atoms mostly along a, with 66% of its kinetic energy on Sr and 25% on Co (14% on Co2 and 11% on Co1); and the lowest mode of the waves that double the cell, at q = (0, 0, 1/2), is 46 cm⁻¹, moving the atoms mostly along b, with 53% of its kinetic energy on Co (28% on Co1 and 26% on Co2), 27% on O and 19% on Sr. A mode can be low because its atoms are heavy, so these shares needn't show which atom is held most loosely.", "A separate calculation of its harmonic spectrum, by frozen waves, found no imaginary mode at its own wavevectors.", "The remaining notes are on the crystal's structure and ground state.", "The crystal lies 53 meV per atom above another structure of this formula, one built by analogy with a form of CaCo₂O₄, in space group Pmmn."]}, "run_times": {"this_property": ["Drawing of randomly displaced supercells: 2 s on 4 vCPUs (AMD EPYC).", "r²SCAN+U single point, 94 runs: from 8 s (56 atoms, 12 k-points) to 53 s (70 atoms, 32 k-points) on 16 vCPUs, summing to 26 min.", "r²SCAN+U single point, 10 runs (42 atoms, 12 k-points): 22 to 34 s each on 4 vCPUs (AMD EPYC), summing to 4.4 min.", "r²SCAN+U DFPT permittivity and Born charges with their ground state (14 atoms, 144 k-points, further k-points of its own for the field's response): 4.5 min on 16 vCPUs (AMD EPYC).", "phono3py and FourPhonon, phonon Boltzmann transport with three-phonon scattering and randomly sampled four-phonon processes, after a fit of force constants to given forces (14 atoms, 539 three-phonon q-points): 5.1 min on 16 vCPUs (Intel Xeon).", "Together these used 9.6 vCPU-hours."]}}